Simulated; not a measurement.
{"formula": "C5H9Br4FeN2", "space_group": "P2_1", "property": "orbital make-up of the electronic states", "method": {"name": "r²SCAN+rVV10, with Löwdin's projections of the states", "program": "our DFT code", "known_error": "In our tests on 61 crystals, our DFT code and VASP agreed within 0.05 eV on a centre and 1 point on a share nine times in ten, but another choice of orbitals often changes a share by 10 to 60% of itself, and typically moves a centre by 0.1 eV, or by 0.3 for an early metal's d and 0.7 for a metal's p."}, "notes": ["Our DFT code projects the states on free atoms' orbitals, made orthogonal by Löwdin's method, and our own script averages over energy, so counts and shares are approximate.", "A shell's centre is the mean energy of the middle 80% of its filled states, over all its element's atoms, and its marks are the means around their 10% and 90% points. Its count includes its share of the bonds, so a formally empty shell has one too.", "Energies are from the valence-band top, and states are counted down to −12 eV. A shell may have gaps between its marks, so its centre is a mean and needn't be a level. Weight in a distant band can pull a mark far out, and the centre too.", "The shares of the highest filled and the lowest empty state are means over any states that are degenerate with them. Those within 0.3 eV can differ, since a flatter band nearby can outweigh that state.", "The rest of the states lies in shells that aren't named, such as most elements' outer s, or in no orbital, as between the atoms. Most metals' empty p shells aren't projected on, so their neighbours' counts and shares take in part of that weight.", "These states are calculated without spin–orbit coupling, which would split Br 4p.", "The remaining notes are on the crystal's structure and ground state.", "Without a U, the gap in r²SCAN+rVV10 of a compound with moments on an open d shell can be several times too narrow.", "r²SCAN+rVV10 can choose the wrong magnetic order, or give one to a crystal that really has none."], "caution": "Some of these results are doubtful; see the notes after them.", "structure": {"cell": {"a": 6.684, "b": 14.039, "c": 6.483, "beta": 90.06}, "sites": [["N", "2a", 0.0877, 0, 0.46], ["N", "2a", 0.1228, 0.4002, 0.4088], ["H", "2a", 0.0998, 0.0672, 0.1742], ["H", "2a", 0.0264, 0.8753, 0.8787], ["H", "2a", 0.1754, 0.1381, 0.3875], ["H", "2a", 0.2758, 0.2954, 0.248], ["H", "2a", 0.1743, 0.459, 0.7108], ["H", "2a", 0.2952, 0.0057, 0.713], ["H", "2a", 0.336, 0.0464, 0.2927], ["H", "2a", 0.43, 0.386, 0.3522], ["H", "2a", 0.3243, 0.2986, 0.5189], ["Fe", "2a", 0.2385, 0.7069, 0.2294], ["C", "2a", 0.0263, 0.9129, 0.7341], ["C", "2a", 0.0832, 0.4536, 0.5739], ["C", "2a", 0.1814, 0.0673, 0.3194], ["C", "2a", 0.159, 0.9757, 0.6518], ["C", "2a", 0.3, 0.3412, 0.381], ["Br", "2a", 0.1032, 0.2188, 0.8523], ["Br", "2a", 0.2772, 0.6945, 0.586], ["Br", "2a", 0.3988, 0.8462, 0.1173], ["Br", "2a", 0.3687, 0.5681, 0.0775]], "relaxed_in": "r²SCAN+rVV10", "starting_structure": "a measured one from the Crystallography Open Database"}, "values": {"filled_shells": {"N 2p": {"electrons_per_atom": 2.9, "centre_eV": -5.7, "lower_mark_eV": -10.1, "upper_mark_eV": -1.6}, "H 1s": {"electrons_per_atom": 0.6, "centre_eV": -5.55, "lower_mark_eV": -9.2, "upper_mark_eV": -3.4}, "Fe 3d": {"electrons_per_atom": 6.1, "centre_eV": -3.59, "lower_mark_eV": -4.4, "upper_mark_eV": -0.9}, "C 2p": {"electrons_per_atom": 2.9, "centre_eV": -5.11, "lower_mark_eV": -9.0, "upper_mark_eV": -1.0}, "Br 4p": {"electrons_per_atom": 5.5, "centre_eV": -1.3, "lower_mark_eV": -3.0, "upper_mark_eV": -0.3}}, "shares_within_0.3_eV_of_the_valence_band_top_percent": {"Br 4p": 74, "C 2p": 16, "Fe 3d": 9, "N 2p": 1, "the rest": 1}, "shares_within_0.3_eV_of_the_conduction_band_bottom_percent": {"Fe 3d": 82, "Br 4p": 16, "the rest": 1}, "shares_of_the_highest_filled_state_percent": {"Br 4p": 87, "Fe 3d": 12, "C 2p": 1, "the rest": 1}, "shares_of_the_lowest_empty_state_percent": {"Fe 3d": 84, "Br 4p": 14, "the rest": 2}}, "ground_state": {"method": "r²SCAN+rVV10", "program": "our DFT code", "energy_above_hull_meV_per_atom": 167, "magnetic_order": "antiferromagnetic"}, "notes_on_the_results": {"notes": ["What a shell has below the lowest energy that is counted, as in the 2s bands of N, O and F, is left out, so its count can be short. That limit may run through a band here, so the marks and centres of N 2p may depend on it.", "The remaining notes are on the crystal's structure and ground state.", "The crystal's relaxation moved far from the starting structure.", "Its volume ends 7% smaller than in the measured structure from which it began. The calculation leaves out thermal and zero-point expansion."]}, "run_times": {"this_property": ["Our DFT code, r²SCAN+rVV10 single point with density of states (84 atoms, 36 k-points, 180-point k-mesh for the density of states, spin-polarised): 34 min on 16 vCPUs (Intel Xeon)."]}}